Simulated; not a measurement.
{"formula": "Mg14NbCu", "space_group": "P-6m2", "property": "orbital make-up of the electronic states", "method": {"name": "r²SCAN, with Löwdin's projections of the states", "program": "our DFT code", "known_error": "In our tests on 61 crystals, our DFT code and VASP agreed within 0.05 eV on a centre and 1 point on a share nine times in ten, but another choice of orbitals often changes a share by 10 to 60% of itself, and typically moves a centre by 0.1 eV, or by 0.3 for an early metal's d and 0.7 for a metal's p."}, "notes": ["Our DFT code projects the states on free atoms' orbitals, made orthogonal by Löwdin's method, and our own script averages over energy, so counts and shares are approximate.", "The remaining notes are on the crystal's structure and ground state.", "A non-collinear magnetic order, of which none was calculated, may be lower."], "caution": "Some of these results are doubtful; see the notes after them.", "values": {"filled_shells": null, "shares_at_the_fermi_level_percent": null}, "structure": {"cell": {"a": 6.245, "c": 9.926}, "sites": [["Mg", "2g", 0, 0, 0.2436], ["Mg", "3j", 0.8298, 0.1702, 0], ["Mg", "3k", 0.835, 0.165, 0.5], ["Mg", "6n", 0.4925, 0.5075, 0.2542], ["Nb", "1c", "1/3", "2/3", 0], ["Cu", "1d", "1/3", "2/3", 0.5]], "relaxed_in": "r²SCAN", "starting_structure": "a calculated one from the Alexandria database"}, "ground_state": {"method": "r²SCAN", "program": "our DFT code", "energy_above_hull_meV_per_atom": 105, "magnetic_order": "antiferromagnetic"}, "notes_on_the_results": {"notes": ["A run for this analysis departs from the ground state's: a moment differs by 1.23 μB. So one of the two isn't converged, or they are in different states. For that reason its figures, which follow, don't count as the crystal's values. Filled states per atom, of the shells that this analysis covers, with their centre, and in brackets their mean energies around the 10% and the 90% mark: Nb 4d, 5.4 electrons at −1.11 eV (−2.82 to −0.31); Cu 3d, 9.9 electrons at −2.80 eV (−3.16 to −2.30). Energies are from the Fermi level, and states are counted down to −12 eV, or −17 for Nb 4d. A shell may have gaps between its marks, and a little weight in a distant band can pull either one far out.", "A run for this analysis departs from the ground state's: a moment differs by 1.23 μB. So one of the two isn't converged, or they are in different states. For that reason its figures, which follow, don't count as the crystal's values. States at the Fermi level, per eV and per atom of each element: Nb 4d 1.867 and Cu 3d 0.051. So the states there are 28% Nb 4d, 1% Cu 3d and 71% in other orbitals. All the states, of both spins, per eV and atom: 0.416 at the Fermi level. Below it they average 0.413 over 0.3 eV and 0.504 over 1.5 eV, and above it 0.481 and 0.425. Within 1.5 eV of the Fermi level, and averaged over about 0.1 eV, that density is highest (0.79) at −0.85 eV, and stays above half of that from −1.58 to −0.58 eV, which reaches beyond those 1.5 eV. It is lowest (0.30) at +1.10 eV.", "The remaining notes are on the crystal's structure and ground state.", "Learned potentials relaxed some other structures of this formula and put them higher, and DFT didn't calculate them, so one may still be lower.", "Only some starts reach its moments, and DFT often gives such a metal moments that the real one lacks, so this one's may not be real."]}, "run_times": {"this_property": ["Our DFT code, r²SCAN single point with density of states, 4 runs (32 atoms, 11×11×11 k-mesh for the density of states, spin-polarised): from 7.0 min (6×6×6 k-mesh) to 53 min (9×9×9 k-mesh) on 16 vCPUs, summing to 95 min."]}}